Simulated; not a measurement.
{"material": "amorphous Y₄₅Hf₂₁Si₂₀La₁₄ oxide", "family": "amorphous high-κ oxides", "design": {"base": "Y", "second": "Si", "second_percent": 20, "third": "La", "third_percent": 14, "fourth": "Hf", "fourth_percent": 21, "nitrogen": 0}, "nominal_atomic_percent": {"Hf": 7.76, "La": 5.18, "O": 63.03, "Si": 7.39, "Y": 16.64}, "method": "The learned potential PET-MAD-S 1.6 cooled 6 melts of about 101 atoms (starting temperature 3400 to 4400 K) at 76 to 97 K/ps, with its pressure corrected to DFT's, to 45% of their starting temperature, and then to 300 K in a few ps. r²SCAN+rVV10 then relaxed each glass's atoms and volume at 0 K. Springs kept the hot anions from pairing. So fast a quench leaves more disorder than a real glass has, and the composition may really crystallise or unmix. VASP then calculated the cells in r²SCAN+rVV10 at one k-point, without spin. A cell counts as relaxed if no force is over 0.15 eV/Å. A learned potential proposes how the ions follow a strain or a field, and directions in which it slides are pinned. That can leave one cell's modulus a fifth too high. The moduli are Voigt's averages, an upper bound. Neighbours are counted within 1.32 times the cation's usual distance to its three nearest anions, and their means are over the cations. The mean bond length averages each kind of bond's median. The formation energy is from the elements' crystals and molecules, whose runs had their own cutoff and k-meshes, with no correction. The electrons' responses are plain r²SCAN's. The spectrum is of independent electrons on a finer mesh, with the empty bands raised by HSE06's shift. Tauc's line is fitted where α is 30,000 to 200,000 per cm, and no gap is given where it ends well below the cells' lowest transitions. The index is at 633 nm, from ε∞ in a finite field, with that spectrum's dispersion.", "check_against_measurements": {"summary": "Against measurements on dense films and bulk glasses of oxides and oxynitrides, this method's mean error, and its root-mean-square error in a change, were: density 1% low and 5% (45 cases); Young's modulus 18% low and 21% (29 cases); index 1% high and 3% (34 cases); dielectric constant κ 3% low and 37% (76 cases); Tauc gap 13% low and 23% (31 cases, and 1 with no value). Over amorphous materials of all sorts, they were 1% high and 2% for 50 bond lengths, and 1% high and 13% for 53 coordination numbers. No formation energy or thermal conductivity was compared.", "properties": {"density": {"bar": "met", "least_change_taken_as_resolved": "12%"}, "Young's modulus": {"bar": "missed, with an error in a change of 21% (23% among films), against a bar of 11% and 64% for predicting no change", "least_change_taken_as_resolved": "26%"}, "refractive index": {"bar": "missed, with an error in a change of 4.1% among films, against a bar of 3.5% and 19% for predicting no change", "least_change_taken_as_resolved": "7%"}, "dielectric constant κ": {"bar": "missed, with an error in a change of 37% (45% among films), against a bar of 15% and 90% for predicting no change", "least_change_taken_as_resolved": "57%"}, "Tauc gap": {"bar": "missed, with an error in a change of 23%, against a bar of 9% and 39% for predicting no change", "least_change_taken_as_resolved": "26%"}, "mean bond length": {"bar": "missed, with an error in a change of 2.7% among films, against a bar of 2% and 22% for predicting no change", "least_change_taken_as_resolved": "4%"}, "mean coordination number": {"bar": "missed, with an error in a change of 13% (15% among films), against a bar of 10% and 69% for predicting no change", "least_change_taken_as_resolved": "17%"}}}, "density_g_per_cm3": {"mean": 5.765, "standard_error": 0.065, "cells": 6}, "youngs_modulus_gpa": {"mean": 101.7, "standard_error": 6.614, "cells": 6}, "refractive_index": {"mean": 1.924, "standard_error": 0.01, "cells": 4}, "static_dielectric_constant": {"mean": 15.824, "standard_error": 0.353, "cells": 4}, "tauc_gap_ev": {"mean": 5.728, "standard_error": 0.03, "cells": 4}, "mean_coordination": {"mean": 5.942, "standard_error": 0.051, "cells": 6}, "mean_bond_length_angstrom": {"mean": 2.204, "standard_error": 0.006, "cells": 6}, "formation_energy_ev_per_atom": {"mean": -3.654, "standard_error": 0.005, "cells": 6}, "reuss_lower_bound_on_youngs_modulus_gpa": 92.552, "neighbours": {"Hf": {"O": {"number": 5.872, "median_distance_angstrom": 2.079}}, "La": {"O": {"number": 7.258, "median_distance_angstrom": 2.513}}, "O": {"Hf": {"number": 0.723, "median_distance_angstrom": 2.079}, "La": {"number": 0.589, "median_distance_angstrom": 2.513}, "Si": {"number": 0.471, "median_distance_angstrom": 1.631}, "Y": {"number": 1.702, "median_distance_angstrom": 2.308}}, "Si": {"O": {"number": 4.0, "median_distance_angstrom": 1.631}}, "Y": {"O": {"number": 6.436, "median_distance_angstrom": 2.308}}}, "spectrum": {"note": "Near and below the gap it includes the defect states that so fast a quench leaves.", "photon_energy_ev": [4.7, 5.2, 5.7, 6.2, 6.7, 7.2, 7.7, 8.2, 8.7], "epsilon_2": [0.0, 0.001, 0.046, 0.283, 1.06, 2.23, 3.092, 3.861, 4.249]}, "notes_on_the_results": {"remarks": ["HSE06's highest filled and lowest empty levels at Γ, which may be a defect's, lie 5.32, 5.53, 5.01, 5.44 eV apart in the cells. It puts the six levels on each side of the gap 1.14 eV further apart, on average, than r²SCAN does.", "Tauc's line is fitted to the cells' mean r²SCAN spectrum of independent electrons, raised by that much, where α is 30,000 to 200,000 cm⁻¹. α first reaches 10,000 cm⁻¹ at 5.85 eV and 100,000 cm⁻¹ at 6.55 eV.", "The cells' own indices are 1.922, 1.936, 1.942, 1.896, and those cells' mean density is 5.738 g/cm³."]}, "run_times": ["melt and quench on the learned potential PET-MAD-S 1.6 (with VASP's single points, to correct its pressure), 6 runs (100 to 103 atoms): 6,099 to 10,372 s each on 4 vCPUs (AMD EPYC).", "r²SCAN+rVV10 relaxation in VASP, 6 runs (100 to 103 atoms): 522 to 2,539 s each on 16 vCPUs (AMD EPYC, Intel Xeon).", "r²SCAN response to a field in VASP, 4 runs (100 to 103 atoms): 2,263 to 3,492 s each on 16 vCPUs (AMD EPYC).", "r²SCAN+rVV10 force constants in VASP, 4 runs (100 to 103 atoms): 543 to 1,047 s each on 16 vCPUs (AMD EPYC, Intel Xeon).", "r²SCAN+rVV10 elastic constants in VASP, 6 runs (100 to 103 atoms): 974 to 1,623 s each on 16 vCPUs (AMD EPYC, Intel Xeon).", "HSE06 levels in VASP, 4 runs (100 to 103 atoms): 286 to 429 s each on 16 vCPUs (AMD EPYC).", "r²SCAN optical spectrum in VASP, 4 runs (100 to 103 atoms): 834 to 1,106 s each on 16 vCPUs (AMD EPYC)."]}